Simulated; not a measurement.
{"material": "amorphous Er₀.₆Al₀.₄O₁.₀₉N₀.₂₇ on GaN", "family": "amorphous insulators on GaN and silicon carbide", "design": {"channel": "GaN", "host": "Er", "guest": "Al", "share": 0.4, "nitrogen": 0.2}, "what": "one periodic stack of amorphous Er₀.₆Al₀.₄O₁.₀₉N₀.₂₇ and GaN(0001), with two interfaces", "formula": "Al20Er30Ga120H18N136O60", "method": "Quenched from the melt with the learned potential PET-MAD, and partly relaxed in r²SCAN (our DFT code) with the channel's inner planes held. The barriers use this stack's line-up, HSE06 edges for the channel, and dielectric-dependent PBE0 edges for the vibrating glass. The channel is two mirrored halves, whose backs are capped with hydrogen and face each other across a gap.", "check_against_measurements": {"summary": "Barriers for holes were compared with 18 photoemission values from three groups, mostly of simple oxides on GaN. A change of insulator within one group's values was 0.63 eV off, against 1.03 eV for predicting no change, but among the metal oxides alone it was hardly better than predicting no change. Barriers for electrons failed the same check (1.6 eV off, no better than no change), and oxynitrides, the interface's own dipole and the other properties are unchecked.", "properties": {"barrier for holes": {"bar": "missed, with an error in a change of 0.63 eV, where 0.5 was allowed and predicting no change gives 1.03", "least_change_taken_as_resolved": "0.65 eV"}}, "failed": {"barrier for electrons": "an error in a change of 1.63 eV, against a bar of 0.50 and 1.60 for predicting no change"}}, "known_limit": "Against 12 measured cases on GaN and SiC, ten of this method's conduction edges were within about 0.8 eV, as often high as low. MgO's was about 3 eV too low, and that of an oxide of Al and Ti 1.5 eV too high. So a change in the barrier for electrons between insulators was no better than predicting none. Where our DFT code holds a lanthanide's 4f shell in the core, it uses pslibrary's PAW files with an added f projector. That projector was set by agreement with VASP, so a repeat in VASP isn't wholly independent.", "caveats": ["The learned potential treated Er as Y. DFT has Er with its 4f shell in the core, so the edges leave out any 4f levels.", "By our own rule, a cell is partly crystallised if its cations' strongest Bragg peak is over half a perfect crystal's. Glassy ones have 0.15 to 0.4 of it, and some lie between.", "The hybrid's gaps of these glasses can miss those of real films by about 2 eV either way. Silica's is 9.9 eV against a measured 8.9 (Afanas'ev and Stesmans, 2000), and MgO's barriers on GaN are 2.3 eV for holes and 0.1 for electrons, against a measured 1.2 and 2.8 (Supardan and colleagues, 2019)."], "quench_ps": 13.8, "partly_crystallised": false, "strongest_bragg_peak_of_the_cations": 0.2, "barriers_ev": {"electrons": 1.625, "holes": -0.177}, "r2scan_gap_at_one_k_point_ev": 1.767, "largest_force_left_ev_angstrom": 0.132, "structure_from_learned_potential": {"lattice_angstrom": [[9.567, 5.524, 0.0], [-9.567, 5.524, 0.0], [0.0, 0.0, 47.898]], "sites_fractional": [["Ga", 0.9977, 0.501, 0.5837], ["Ga", 0.1621, 0.8384, 0.5863], ["Ga", 0.0028, 0.0108, 0.5856], ["Ga", 0.1655, 0.3431, 0.5859], ["Ga", 0.3336, 0.6745, 0.5892], ["Ga", 0.3362, 0.1733, 0.587], ["Ga", 0.497, 0.5073, 0.5832], ["Ga", 0.6653, 0.8384, 0.5831], ["Ga", 0.4958, 0.001, 0.5877], ["Ga", 0.6659, 0.3394, 0.5841], ["Ga", 0.8328, 0.6748, 0.585], ["Ga", 0.8296, 0.1709, 0.5852], ["N", 0.166, 0.6721, 0.5737], ["N", 0.3303, 0.0039, 0.5737], ["N", 0.1711, 0.1765, 0.5736], ["N", 0.3294, 0.5079, 0.5721], ["N", 0.496, 0.8374, 0.572], ["N", 0.4978, 0.3383, 0.5721], ["N", 0.6673, 0.6725, 0.571], ["N", 0.8352, 0.0064, 0.5724], ["N", 0.662, 0.1693, 0.5721], ["N", 0.8327, 0.5056, 0.5718], ["N", 0.0005, 0.8428, 0.5718], ["N", 0.9966, 0.3348, 0.5719], ["Ga", 0.1679, 0.668, 0.5322], ["Ga", 0.3333, 0.0005, 0.5322], ["Ga", 0.1678, 0.1681, 0.532], ["Ga", 0.3323, 0.5016, 0.5316], ["Ga", 0.4983, 0.8335, 0.5317], ["Ga", 0.4993, 0.3334, 0.5313], ["Ga", 0.6672, 0.6675, 0.5308], ["Ga", 0.834, 0.0009, 0.5313], ["Ga", 0.6655, 0.1662, 0.5316], ["Ga", 0.8332, 0.5006, 0.5311], ["Ga", 0.0005, 0.8346, 0.5314], ["Ga", 0.9995, 0.333, 0.5312], ["N", 0.0, 0.5, 0.5182], ["N", 0.1667, 0.8333, 0.5182], ["N", 0.0, 0.0, 0.5182], ["N", 0.1667, 0.3333, 0.5182], ["N", 0.3333, 0.6667, 0.5182], ["N", 0.3333, 0.1667, 0.5182], ["N", 0.5, 0.5, 0.5182], ["N", 0.6667, 0.8333, 0.5182], ["N", 0.5, 0.0, 0.5182], ["N", 0.6667, 0.3333, 0.5182], ["N", 0.8333, 0.6667, 0.5182], ["N", 0.8333, 0.1667, 0.5182], ["Ga", 0.0, 0.5, 0.4773], ["Ga", 0.1667, 0.8333, 0.4773], ["Ga", 0.0, 0.0, 0.4773], ["Ga", 0.1667, 0.3333, 0.4773], ["Ga", 0.3333, 0.6667, 0.4773], ["Ga", 0.3333, 0.1667, 0.4773], ["Ga", 0.5, 0.5, 0.4773], ["Ga", 0.6667, 0.8333, 0.4773], ["Ga", 0.5, 0.0, 0.4773], ["Ga", 0.6667, 0.3333, 0.4773], ["Ga", 0.8333, 0.6667, 0.4773], ["Ga", 0.8333, 0.1667, 0.4773], ["N", 0.1667, 0.6667, 0.464], ["N", 0.3333, 1.0, 0.464], ["N", 0.1667, 0.1667, 0.464], ["N", 0.3333, 0.5, 0.464], ["N", 0.5, 0.8333, 0.464], ["N", 0.5, 0.3333, 0.464], ["N", 0.6667, 0.6667, 0.464], ["N", 0.8333, 1.0, 0.464], ["N", 0.6667, 0.1667, 0.464], ["N", 0.8333, 0.5, 0.464], ["N", 0.0, 0.8333, 0.464], ["N", 1.0, 0.3333, 0.464], ["Ga", 0.1667, 0.6667, 0.4231], ["Ga", 0.3333, 1.0, 0.4231], ["Ga", 0.1667, 0.1667, 0.4231], ["Ga", 0.3333, 0.5, 0.4231], ["Ga", 0.5, 0.8333, 0.4231], ["Ga", 0.5, 0.3333, 0.4231], ["Ga", 0.6667, 0.6667, 0.4231], ["Ga", 0.8333, 1.0, 0.4231], ["Ga", 0.6667, 0.1667, 0.4231], ["Ga", 0.8333, 0.5, 0.4231], ["Ga", 0.0, 0.8333, 0.4231], ["Ga", 1.0, 0.3333, 0.4231], ["N", 0.0, 0.5, 0.4097], ["N", 0.1667, 0.8333, 0.4097], ["N", 0.0, 0.0, 0.4097], ["N", 0.1667, 0.3333, 0.4097], ["N", 0.3333, 0.6667, 0.4097], ["N", 0.3333, 0.1667, 0.4097], ["N", 0.5, 0.5, 0.4097], ["N", 0.6667, 0.8333, 0.4097], ["N", 0.5, 0.0, 0.4097], ["N", 0.6667, 0.3333, 0.4097], ["N", 0.8333, 0.6667, 0.4097], ["N", 0.8333, 0.1667, 0.4097], ["Ga", 0.0, 0.5, 0.3689], ["Ga", 0.1667, 0.8333, 0.3689], ["Ga", 0.0, 0.0, 0.3689], ["Ga", 0.1667, 0.3333, 0.3689], ["Ga", 0.3333, 0.6667, 0.3689], ["Ga", 0.3333, 0.1667, 0.3689], ["Ga", 0.5, 0.5, 0.3689], ["Ga", 0.6667, 0.8333, 0.3689], ["Ga", 0.5, 0.0, 0.3689], ["Ga", 0.6667, 0.3333, 0.3689], ["Ga", 0.8333, 0.6667, 0.3689], ["Ga", 0.8333, 0.1667, 0.3689], ["N", 0.1667, 0.6667, 0.3555], ["N", 0.3333, 1.0, 0.3555], ["N", 0.1667, 0.1667, 0.3555], ["N", 0.3333, 0.5, 0.3555], ["N", 0.5, 0.8333, 0.3555], ["N", 0.5, 0.3333, 0.3555], ["N", 0.6667, 0.6667, 0.3555], ["N", 0.8333, 1.0, 0.3555], ["N", 0.6667, 0.1667, 0.3555], ["N", 0.8333, 0.5, 0.3555], ["N", 0.0, 0.8333, 0.3555], ["N", 1.0, 0.3333, 0.3555], ["H", 0.3333, 1.0, 0.3342], ["H", 0.1667, 0.1667, 0.3342], ["H", 0.3333, 0.5, 0.3342], ["H", 0.5, 0.8333, 0.3342], ["H", 0.6667, 0.6667, 0.3342], ["H", 0.6667, 0.1667, 0.3342], ["H", 0.8333, 0.5, 0.3342], ["H", 0.0, 0.8333, 0.3342], ["H", 1.0, 0.3333, 0.3342], ["Ga", 0.997, 0.4984, 0.9996], ["Ga", 0.1667, 0.8268, 0.0027], ["Ga", 0.0034, 0.9985, 0.9989], ["Ga", 0.171, 0.3363, 0.9991], ["Ga", 0.3357, 0.6671, 0.0024], ["Ga", 0.332, 0.1613, 0.0015], ["Ga", 0.5052, 0.4963, 0.9978], ["Ga", 0.6698, 0.8276, 0.9989], ["Ga", 0.5034, 0.0018, 0.9987], ["Ga", 0.6689, 0.3333, 0.0018], ["Ga", 0.839, 0.6695, 0.0019], ["Ga", 0.8391, 0.1691, 0.0011], ["N", 0.1646, 0.6608, 0.0145], ["N", 0.3361, 0.9959, 0.0138], ["N", 0.1679, 0.1682, 0.0124], ["N", 0.3392, 0.4992, 0.0127], ["N", 0.5059, 0.8365, 0.0123], ["N", 0.4988, 0.3291, 0.0132], ["N", 0.6655, 0.6627, 0.0135], ["N", 0.8362, 0.9983, 0.0122], ["N", 0.6697, 0.1658, 0.0134], ["N", 0.8337, 0.4972, 0.0148], ["N", 0.0066, 0.8383, 0.0149], ["N", 0.0047, 0.3354, 0.0134], ["Ga", 0.1657, 0.6653, 0.055], ["Ga", 0.3342, 0.9994, 0.0546], ["Ga", 0.1662, 0.1668, 0.0539], ["Ga", 0.3344, 0.4992, 0.0538], ["Ga", 0.5017, 0.8347, 0.0539], ["Ga", 0.5, 0.3337, 0.0542], ["Ga", 0.6658, 0.6659, 0.0541], ["Ga", 0.8339, 0.9993, 0.0538], ["Ga", 0.6669, 0.1664, 0.0543], ["Ga", 0.8338, 0.4997, 0.0549], ["Ga", 0.0008, 0.8344, 0.055], ["Ga", 0.0011, 0.3343, 0.0542], ["N", 0.0, 0.5, 0.0676], ["N", 0.1667, 0.8333, 0.0676], ["N", 0.0, 0.0, 0.0676], ["N", 0.1667, 0.3333, 0.0676], ["N", 0.3333, 0.6667, 0.0676], ["N", 0.3333, 0.1667, 0.0676], ["N", 0.5, 0.5, 0.0676], ["N", 0.6667, 0.8333, 0.0676], ["N", 0.5, 0.0, 0.0676], ["N", 0.6667, 0.3333, 0.0676], ["N", 0.8333, 0.6667, 0.0676], ["N", 0.8333, 0.1667, 0.0676], ["Ga", 0.0, 0.5, 0.1084], ["Ga", 0.1667, 0.8333, 0.1084], ["Ga", 0.0, 0.0, 0.1084], ["Ga", 0.1667, 0.3333, 0.1084], ["Ga", 0.3333, 0.6667, 0.1084], ["Ga", 0.3333, 0.1667, 0.1084], ["Ga", 0.5, 0.5, 0.1084], ["Ga", 0.6667, 0.8333, 0.1084], ["Ga", 0.5, 0.0, 0.1084], ["Ga", 0.6667, 0.3333, 0.1084], ["Ga", 0.8333, 0.6667, 0.1084], ["Ga", 0.8333, 0.1667, 0.1084], ["N", 0.1667, 0.6667, 0.1218], ["N", 0.3333, 1.0, 0.1218], ["N", 0.1667, 0.1667, 0.1218], ["N", 0.3333, 0.5, 0.1218], ["N", 0.5, 0.8333, 0.1218], ["N", 0.5, 0.3333, 0.1218], ["N", 0.6667, 0.6667, 0.1218], ["N", 0.8333, 1.0, 0.1218], ["N", 0.6667, 0.1667, 0.1218], ["N", 0.8333, 0.5, 0.1218], ["N", 0.0, 0.8333, 0.1218], ["N", 1.0, 0.3333, 0.1218], ["Ga", 0.1667, 0.6667, 0.1627], ["Ga", 0.3333, 1.0, 0.1627], ["Ga", 0.1667, 0.1667, 0.1627], ["Ga", 0.3333, 0.5, 0.1627], ["Ga", 0.5, 0.8333, 0.1627], ["Ga", 0.5, 0.3333, 0.1627], ["Ga", 0.6667, 0.6667, 0.1627], ["Ga", 0.8333, 1.0, 0.1627], ["Ga", 0.6667, 0.1667, 0.1627], ["Ga", 0.8333, 0.5, 0.1627], ["Ga", 0.0, 0.8333, 0.1627], ["Ga", 1.0, 0.3333, 0.1627], ["N", 0.0, 0.5, 0.176], ["N", 0.1667, 0.8333, 0.176], ["N", 0.0, 0.0, 0.176], ["N", 0.1667, 0.3333, 0.176], ["N", 0.3333, 0.6667, 0.176], ["N", 0.3333, 0.1667, 0.176], ["N", 0.5, 0.5, 0.176], ["N", 0.6667, 0.8333, 0.176], ["N", 0.5, 0.0, 0.176], ["N", 0.6667, 0.3333, 0.176], ["N", 0.8333, 0.6667, 0.176], ["N", 0.8333, 0.1667, 0.176], ["Ga", 0.0, 0.5, 0.2169], ["Ga", 0.1667, 0.8333, 0.2169], ["Ga", 0.0, 0.0, 0.2169], ["Ga", 0.1667, 0.3333, 0.2169], ["Ga", 0.3333, 0.6667, 0.2169], ["Ga", 0.3333, 0.1667, 0.2169], ["Ga", 0.5, 0.5, 0.2169], ["Ga", 0.6667, 0.8333, 0.2169], ["Ga", 0.5, 0.0, 0.2169], ["Ga", 0.6667, 0.3333, 0.2169], ["Ga", 0.8333, 0.6667, 0.2169], ["Ga", 0.8333, 0.1667, 0.2169], ["N", 0.1667, 0.6667, 0.2303], ["N", 0.3333, 1.0, 0.2303], ["N", 0.1667, 0.1667, 0.2303], ["N", 0.3333, 0.5, 0.2303], ["N", 0.5, 0.8333, 0.2303], ["N", 0.5, 0.3333, 0.2303], ["N", 0.6667, 0.6667, 0.2303], ["N", 0.8333, 1.0, 0.2303], ["N", 0.6667, 0.1667, 0.2303], ["N", 0.8333, 0.5, 0.2303], ["N", 0.0, 0.8333, 0.2303], ["N", 1.0, 0.3333, 0.2303], ["H", 0.3333, 1.0, 0.2516], ["H", 0.1667, 0.1667, 0.2516], ["H", 0.3333, 0.5, 0.2516], ["H", 0.5, 0.8333, 0.2516], ["H", 0.6667, 0.6667, 0.2516], ["H", 0.6667, 0.1667, 0.2516], ["H", 0.8333, 0.5, 0.2516], ["H", 0.0, 0.8333, 0.2516], ["H", 1.0, 0.3333, 0.2516], ["N", 0.4862, 0.2452, 0.9138], ["Er", 0.8321, 0.1404, 0.8722], ["Er", 0.7521, 0.8612, 0.6964], ["O", 0.5963, 0.2117, 0.671], ["Al", 0.7848, 0.4646, 0.8858], ["O", 0.4779, 0.0649, 0.8665], ["O", 0.8412, 0.5329, 0.6674], ["Er", 0.2496, 0.2674, 0.7822], ["O", 0.6973, 0.9972, 0.6717], ["N", 0.8523, 0.6881, 0.624], ["O", 0.3029, 0.4093, 0.7416], ["O", 0.6253, 0.3817, 0.8616], ["O", 0.1275, 0.8246, 0.6264], ["Al", 0.5744, 0.2225, 0.8836], ["Al", 0.0247, 0.6573, 0.8442], ["Er", 0.8736, 0.0403, 0.7659], ["Er", 0.1786, 0.5195, 0.6534], ["O", 0.4077, 0.9256, 0.7573], ["Er", 0.2528, 0.9984, 0.8764], ["Er", 0.6792, 0.129, 0.7049], ["N", 0.7481, 0.5355, 0.9166], ["Er", 0.826, 0.7815, 0.9327], ["O", 0.661, 0.6639, 0.7271], ["O", 0.0319, 0.9923, 0.9601], ["O", 0.6722, 0.2613, 0.7373], ["O", 0.9593, 0.2633, 0.7557], ["O", 0.0254, 0.2805, 0.8506], ["Al", 0.1654, 0.6607, 0.9485], ["O", 0.3007, 0.3279, 0.8259], ["O", 0.1024, 0.5555, 0.8339], ["Al", 0.5398, 0.8724, 0.7588], ["Al", 0.5591, 0.4346, 0.9265], ["Al", 0.961, 0.6778, 0.6887], ["O", 0.6623, 0.3398, 0.962], ["O", 0.5056, 0.537, 0.6209], ["O", 0.8609, 0.1873, 0.9619], ["N", 0.501, 0.0121, 0.6277], ["N", 0.9023, 0.3086, 0.6948], ["N", 0.3471, 0.6853, 0.6293], ["Al", 0.9212, 0.6423, 0.7891], ["Er", 0.1985, 0.2189, 0.6493], ["Al", 0.2574, 0.5264, 0.757], ["N", 0.9142, 0.9272, 0.7317], ["O", 0.1446, 0.8407, 0.8437], ["O", 0.865, 0.4569, 0.7838], ["Er", 0.4322, 0.5914, 0.7047], ["Er", 0.5725, 0.5825, 0.7705], ["Al", 0.8448, 0.7413, 0.741], ["Er", 0.0843, 0.3009, 0.713], ["O", 0.3391, 0.7171, 0.692], ["O", 0.5296, 0.0431, 0.9592], ["O", 0.8059, 0.1596, 0.6236], ["Er", 0.3979, 0.3805, 0.8674], ["N", 0.192, 0.1625, 0.8722], ["O", 0.4928, 0.4777, 0.9589], ["O", 0.4855, 0.1255, 0.8031], ["Er", 0.3416, 0.5304, 0.9353], ["Er", 0.266, 0.9013, 0.8019], ["O", 0.1612, 0.3492, 0.9595], ["O", 0.9573, 0.8303, 0.6749], ["Er", 0.589, 0.0115, 0.8225], ["O", 0.5176, 0.3693, 0.7802], ["O", 0.9591, 0.5723, 0.8765], ["O", 0.3846, 0.8188, 0.8183], ["O", 0.0287, 0.3106, 0.9115], ["Er", 0.9811, 0.345, 0.8064], ["O", 0.2554, 0.1049, 0.7544], ["Al", 0.8238, 0.5093, 0.9494], ["Er", 0.1251, 0.9968, 0.7163], ["Er", 0.6719, 0.3642, 0.8143], ["Al", 0.1738, 0.9665, 0.9502], ["O", 0.1009, 0.7397, 0.7795], ["N", 0.8453, 0.0039, 0.9086], ["O", 0.7676, 0.2394, 0.8263], ["N", 0.9603, 0.6725, 0.7258], ["O", 0.9894, 0.494, 0.6235], ["O", 0.6507, 0.8472, 0.6219], ["Er", 0.7453, 0.8153, 0.8186], ["Er", 0.7019, 0.0095, 0.9394], ["O", 0.1526, 0.3493, 0.6243], ["Er", 0.8208, 0.3251, 0.6533], ["O", 0.3168, 0.6687, 0.9646], ["O", 0.3108, 0.5223, 0.8667], ["O", 0.8729, 0.6162, 0.8255], ["O", 0.3603, 0.1836, 0.6279], ["Al", 0.5154, 0.1793, 0.638], ["N", 0.9905, 0.4974, 0.9581], ["N", 0.588, 0.6689, 0.6708], ["O", 0.2615, 0.9236, 0.6983], ["O", 0.2118, 0.4644, 0.7904], ["O", 0.0948, 0.6686, 0.6676], ["O", 0.4217, 0.6837, 0.7534], ["O", 0.2086, 0.619, 0.9162], ["O", 0.3289, 0.1224, 0.9626], ["Al", 0.1257, 0.2002, 0.8386], ["O", 0.2584, 0.418, 0.68], ["O", 0.5463, 0.6298, 0.8151], ["O", 0.7551, 0.2825, 0.8906], ["N", 0.0348, 0.13, 0.8039], ["O", 0.1339, 0.9503, 0.915], ["O", 0.6529, 0.3407, 0.6232], ["O", 0.6533, 0.9451, 0.7292], ["Al", 0.6625, 0.002, 0.6366], ["Er", 0.8945, 0.429, 0.7379], ["Er", 0.3175, 0.8517, 0.6595], ["Al", 0.5126, 0.6872, 0.6378], ["Al", 0.5023, 0.1813, 0.9477], ["Er", 0.0704, 0.1266, 0.9148], ["O", 0.1789, 0.8192, 0.9625], ["Al", 0.002, 0.3407, 0.9469], ["Er", 0.6604, 0.5355, 0.6491], ["O", 0.4715, 0.5001, 0.9062], ["O", 0.0274, 0.024, 0.6253], ["Er", 0.477, 0.1679, 0.7592], ["O", 0.1379, 0.531, 0.7341], ["O", 0.6844, 0.831, 0.9598], ["O", 0.1115, 0.1421, 0.6896], ["Al", 0.981, 0.6363, 0.6373], ["Al", 0.9821, 0.8609, 0.6382], ["N", 0.6647, 0.9169, 0.788], ["Er", 0.2286, 0.7624, 0.7293], ["Er", 0.3369, 0.6058, 0.8252], ["O", 0.7175, 0.954, 0.848], ["N", 0.8591, 0.6728, 0.9646], ["Er", 0.1071, 0.4815, 0.8793], ["N", 0.8032, 0.7066, 0.7784]]}, "structure_after_r2scan": {"lattice_angstrom": [[9.567, 5.524, 0.0], [-9.567, 5.524, 0.0], [0.0, 0.0, 47.898]], "sites_fractional": [["Ga", 0.9966, 0.4978, 0.5841], ["Ga", 0.1611, 0.8351, 0.5868], ["Ga", 0.0023, 0.008, 0.5861], ["Ga", 0.1648, 0.3401, 0.5863], ["Ga", 0.3328, 0.6715, 0.5897], ["Ga", 0.3351, 0.171, 0.5876], ["Ga", 0.4966, 0.5047, 0.5833], ["Ga", 0.664, 0.8353, 0.5835], ["Ga", 0.4938, 0.9976, 0.5881], ["Ga", 0.6647, 0.3365, 0.5847], ["Ga", 0.832, 0.6724, 0.5853], ["Ga", 0.8281, 0.1681, 0.5859], ["N", 0.1648, 0.6693, 0.5738], ["N", 0.3287, 0.0016, 0.574], ["N", 0.1703, 0.1738, 0.5737], ["N", 0.3287, 0.5051, 0.5723], ["N", 0.4952, 0.835, 0.5722], ["N", 0.497, 0.3356, 0.5723], ["N", 0.6668, 0.6707, 0.571], ["N", 0.8345, 0.0041, 0.5728], ["N", 0.661, 0.1671, 0.5724], ["N", 0.8317, 0.5027, 0.5721], ["N", 0.0003, 0.8405, 0.5721], ["N", 0.9956, 0.3318, 0.5722], ["Ga", 0.1678, 0.6677, 0.5324], ["Ga", 0.3331, 0.0002, 0.5325], ["Ga", 0.1679, 0.168, 0.5323], ["Ga", 0.3321, 0.5014, 0.5319], ["Ga", 0.4981, 0.8333, 0.5319], ["Ga", 0.4992, 0.3331, 0.5315], ["Ga", 0.6673, 0.6674, 0.5309], ["Ga", 0.8339, 0.0007, 0.5317], ["Ga", 0.6654, 0.166, 0.5319], ["Ga", 0.8329, 0.5003, 0.5314], ["Ga", 0.0005, 0.8344, 0.5317], ["Ga", 0.9994, 0.3326, 0.5315], ["N", 0.0, 0.5, 0.5182], ["N", 0.1667, 0.8333, 0.5182], ["N", 0.0, 0.0, 0.5182], ["N", 0.1667, 0.3333, 0.5182], ["N", 0.3333, 0.6667, 0.5182], ["N", 0.3333, 0.1667, 0.5182], ["N", 0.5, 0.5, 0.5182], ["N", 0.6667, 0.8333, 0.5182], ["N", 0.5, 0.0, 0.5182], ["N", 0.6667, 0.3333, 0.5182], ["N", 0.8333, 0.6667, 0.5182], ["N", 0.8333, 0.1667, 0.5182], ["Ga", 0.0, 0.5, 0.4773], ["Ga", 0.1667, 0.8333, 0.4773], ["Ga", 0.0, 0.0, 0.4773], ["Ga", 0.1667, 0.3333, 0.4773], ["Ga", 0.3333, 0.6667, 0.4773], ["Ga", 0.3333, 0.1667, 0.4773], ["Ga", 0.5, 0.5, 0.4773], ["Ga", 0.6667, 0.8333, 0.4773], ["Ga", 0.5, 0.0, 0.4773], ["Ga", 0.6667, 0.3333, 0.4773], ["Ga", 0.8333, 0.6667, 0.4773], ["Ga", 0.8333, 0.1667, 0.4773], ["N", 0.1667, 0.6667, 0.464], ["N", 0.3333, 1.0, 0.464], ["N", 0.1667, 0.1667, 0.464], ["N", 0.3333, 0.5, 0.464], ["N", 0.5, 0.8333, 0.464], ["N", 0.5, 0.3333, 0.464], ["N", 0.6667, 0.6667, 0.464], ["N", 0.8333, 1.0, 0.464], ["N", 0.6667, 0.1667, 0.464], ["N", 0.8333, 0.5, 0.464], ["N", 0.0, 0.8333, 0.464], ["N", 1.0, 0.3333, 0.464], ["Ga", 0.1667, 0.6667, 0.4231], ["Ga", 0.3333, 1.0, 0.4231], ["Ga", 0.1667, 0.1667, 0.4231], ["Ga", 0.3333, 0.5, 0.4231], ["Ga", 0.5, 0.8333, 0.4231], ["Ga", 0.5, 0.3333, 0.4231], ["Ga", 0.6667, 0.6667, 0.4231], ["Ga", 0.8333, 1.0, 0.4231], ["Ga", 0.6667, 0.1667, 0.4231], ["Ga", 0.8333, 0.5, 0.4231], ["Ga", 0.0, 0.8333, 0.4231], ["Ga", 1.0, 0.3333, 0.4231], ["N", 0.0, 0.5, 0.4097], ["N", 0.1667, 0.8333, 0.4097], ["N", 0.0, 0.0, 0.4097], ["N", 0.1667, 0.3333, 0.4097], ["N", 0.3333, 0.6667, 0.4097], ["N", 0.3333, 0.1667, 0.4097], ["N", 0.5, 0.5, 0.4097], ["N", 0.6667, 0.8333, 0.4097], ["N", 0.5, 0.0, 0.4097], ["N", 0.6667, 0.3333, 0.4097], ["N", 0.8333, 0.6667, 0.4097], ["N", 0.8333, 0.1667, 0.4097], ["Ga", 0.0, 0.5, 0.3689], ["Ga", 0.1667, 0.8333, 0.3689], ["Ga", 0.0, 0.0, 0.3689], ["Ga", 0.1667, 0.3333, 0.3689], ["Ga", 0.3333, 0.6667, 0.3689], ["Ga", 0.3333, 0.1667, 0.3689], ["Ga", 0.5, 0.5, 0.3689], ["Ga", 0.6667, 0.8333, 0.3689], ["Ga", 0.5, 0.0, 0.3689], ["Ga", 0.6667, 0.3333, 0.3689], ["Ga", 0.8333, 0.6667, 0.3689], ["Ga", 0.8333, 0.1667, 0.3689], ["N", 0.1667, 0.6667, 0.3555], ["N", 0.3333, 1.0, 0.3555], ["N", 0.1667, 0.1667, 0.3555], ["N", 0.3333, 0.5, 0.3555], ["N", 0.5, 0.8333, 0.3555], ["N", 0.5, 0.3333, 0.3555], ["N", 0.6667, 0.6667, 0.3555], ["N", 0.8333, 1.0, 0.3555], ["N", 0.6667, 0.1667, 0.3555], ["N", 0.8333, 0.5, 0.3555], ["N", 0.0, 0.8333, 0.3555], ["N", 1.0, 0.3333, 0.3555], ["H", 0.3333, 1.0, 0.3342], ["H", 0.1667, 0.1667, 0.3342], ["H", 0.3333, 0.5, 0.3342], ["H", 0.5, 0.8333, 0.3342], ["H", 0.6667, 0.6667, 0.3342], ["H", 0.6667, 0.1667, 0.3342], ["H", 0.8333, 0.5, 0.3342], ["H", 0.0, 0.8333, 0.3342], ["H", 1.0, 0.3333, 0.3342], ["Ga", 0.9967, 0.4965, 0.9989], ["Ga", 0.1681, 0.8254, 0.0018], ["Ga", 0.003, 0.9969, 0.9985], ["Ga", 0.1717, 0.3352, 0.0006], ["Ga", 0.3357, 0.6643, 0.001], ["Ga", 0.3316, 0.1589, 0.001], ["Ga", 0.5045, 0.4953, 0.9969], ["Ga", 0.6711, 0.8274, 0.9982], ["Ga", 0.5042, 0.0, 0.9982], ["Ga", 0.6684, 0.3317, 0.0014], ["Ga", 0.8389, 0.6673, 0.0009], ["Ga", 0.8389, 0.1673, 0.0008], ["N", 0.1654, 0.6596, 0.014], ["N", 0.3369, 0.994, 0.0136], ["N", 0.1678, 0.1653, 0.0127], ["N", 0.3407, 0.4992, 0.0131], ["N", 0.5057, 0.8343, 0.0117], ["N", 0.4982, 0.3278, 0.0129], ["N", 0.6659, 0.6621, 0.013], ["N", 0.8368, 0.9975, 0.0122], ["N", 0.6698, 0.1643, 0.0132], ["N", 0.8339, 0.4955, 0.0145], ["N", 0.0073, 0.8364, 0.0143], ["N", 0.0035, 0.3337, 0.0137], ["Ga", 0.1658, 0.6652, 0.0544], ["Ga", 0.3342, 0.999, 0.0543], ["Ga", 0.1662, 0.1661, 0.0539], ["Ga", 0.3351, 0.4999, 0.0538], ["Ga", 0.5015, 0.8343, 0.0534], ["Ga", 0.4998, 0.3337, 0.0539], ["Ga", 0.6657, 0.6657, 0.0536], ["Ga", 0.8339, 0.9992, 0.0536], ["Ga", 0.6668, 0.1662, 0.0541], ["Ga", 0.8338, 0.4996, 0.0545], ["Ga", 0.0009, 0.8341, 0.0544], ["Ga", 0.0005, 0.3342, 0.0542], ["N", 0.0, 0.5, 0.0676], ["N", 0.1667, 0.8333, 0.0676], ["N", 0.0, 0.0, 0.0676], ["N", 0.1667, 0.3333, 0.0676], ["N", 0.3333, 0.6667, 0.0676], ["N", 0.3333, 0.1667, 0.0676], ["N", 0.5, 0.5, 0.0676], ["N", 0.6667, 0.8333, 0.0676], ["N", 0.5, 0.0, 0.0676], ["N", 0.6667, 0.3333, 0.0676], ["N", 0.8333, 0.6667, 0.0676], ["N", 0.8333, 0.1667, 0.0676], ["Ga", 0.0, 0.5, 0.1084], ["Ga", 0.1667, 0.8333, 0.1084], ["Ga", 0.0, 0.0, 0.1084], ["Ga", 0.1667, 0.3333, 0.1084], ["Ga", 0.3333, 0.6667, 0.1084], ["Ga", 0.3333, 0.1667, 0.1084], ["Ga", 0.5, 0.5, 0.1084], ["Ga", 0.6667, 0.8333, 0.1084], ["Ga", 0.5, 0.0, 0.1084], ["Ga", 0.6667, 0.3333, 0.1084], ["Ga", 0.8333, 0.6667, 0.1084], ["Ga", 0.8333, 0.1667, 0.1084], ["N", 0.1667, 0.6667, 0.1218], ["N", 0.3333, 1.0, 0.1218], ["N", 0.1667, 0.1667, 0.1218], ["N", 0.3333, 0.5, 0.1218], ["N", 0.5, 0.8333, 0.1218], ["N", 0.5, 0.3333, 0.1218], ["N", 0.6667, 0.6667, 0.1218], ["N", 0.8333, 1.0, 0.1218], ["N", 0.6667, 0.1667, 0.1218], ["N", 0.8333, 0.5, 0.1218], ["N", 0.0, 0.8333, 0.1218], ["N", 1.0, 0.3333, 0.1218], ["Ga", 0.1667, 0.6667, 0.1627], ["Ga", 0.3333, 1.0, 0.1627], ["Ga", 0.1667, 0.1667, 0.1627], ["Ga", 0.3333, 0.5, 0.1627], ["Ga", 0.5, 0.8333, 0.1627], ["Ga", 0.5, 0.3333, 0.1627], ["Ga", 0.6667, 0.6667, 0.1627], ["Ga", 0.8333, 1.0, 0.1627], ["Ga", 0.6667, 0.1667, 0.1627], ["Ga", 0.8333, 0.5, 0.1627], ["Ga", 0.0, 0.8333, 0.1627], ["Ga", 1.0, 0.3333, 0.1627], ["N", 0.0, 0.5, 0.176], ["N", 0.1667, 0.8333, 0.176], ["N", 0.0, 0.0, 0.176], ["N", 0.1667, 0.3333, 0.176], ["N", 0.3333, 0.6667, 0.176], ["N", 0.3333, 0.1667, 0.176], ["N", 0.5, 0.5, 0.176], ["N", 0.6667, 0.8333, 0.176], ["N", 0.5, 0.0, 0.176], ["N", 0.6667, 0.3333, 0.176], ["N", 0.8333, 0.6667, 0.176], ["N", 0.8333, 0.1667, 0.176], ["Ga", 0.0, 0.5, 0.2169], ["Ga", 0.1667, 0.8333, 0.2169], ["Ga", 0.0, 0.0, 0.2169], ["Ga", 0.1667, 0.3333, 0.2169], ["Ga", 0.3333, 0.6667, 0.2169], ["Ga", 0.3333, 0.1667, 0.2169], ["Ga", 0.5, 0.5, 0.2169], ["Ga", 0.6667, 0.8333, 0.2169], ["Ga", 0.5, 0.0, 0.2169], ["Ga", 0.6667, 0.3333, 0.2169], ["Ga", 0.8333, 0.6667, 0.2169], ["Ga", 0.8333, 0.1667, 0.2169], ["N", 0.1667, 0.6667, 0.2303], ["N", 0.3333, 1.0, 0.2303], ["N", 0.1667, 0.1667, 0.2303], ["N", 0.3333, 0.5, 0.2303], ["N", 0.5, 0.8333, 0.2303], ["N", 0.5, 0.3333, 0.2303], ["N", 0.6667, 0.6667, 0.2303], ["N", 0.8333, 1.0, 0.2303], ["N", 0.6667, 0.1667, 0.2303], ["N", 0.8333, 0.5, 0.2303], ["N", 0.0, 0.8333, 0.2303], ["N", 1.0, 0.3333, 0.2303], ["H", 0.3333, 1.0, 0.2516], ["H", 0.1667, 0.1667, 0.2516], ["H", 0.3333, 0.5, 0.2516], ["H", 0.5, 0.8333, 0.2516], ["H", 0.6667, 0.6667, 0.2516], ["H", 0.6667, 0.1667, 0.2516], ["H", 0.8333, 0.5, 0.2516], ["H", 0.0, 0.8333, 0.2516], ["H", 1.0, 0.3333, 0.2516], ["N", 0.4803, 0.2364, 0.9139], ["Er", 0.81, 0.1152, 0.8682], ["Er", 0.7397, 0.8457, 0.698], ["O", 0.5964, 0.202, 0.6713], ["Al", 0.7713, 0.4377, 0.8854], ["O", 0.4456, 0.0423, 0.8668], ["O", 0.8382, 0.5252, 0.6671], ["Er", 0.2421, 0.2516, 0.7814], ["O", 0.69, 0.9817, 0.6719], ["N", 0.8504, 0.6836, 0.6244], ["O", 0.2949, 0.3904, 0.7409], ["O", 0.6134, 0.3566, 0.8607], ["O", 0.126, 0.8168, 0.6268], ["Al", 0.5543, 0.1978, 0.8835], ["Al", 0.0108, 0.6252, 0.8433], ["Er", 0.8715, 0.0306, 0.7654], ["Er", 0.1755, 0.5114, 0.6534], ["O", 0.3935, 0.9009, 0.7573], ["Er", 0.2271, 0.9678, 0.8747], ["Er", 0.6766, 0.117, 0.7042], ["N", 0.7412, 0.5229, 0.9153], ["Er", 0.8302, 0.7828, 0.9327], ["O", 0.6552, 0.6488, 0.7269], ["O", 0.0268, 0.9852, 0.9597], ["O", 0.6623, 0.2385, 0.7374], ["O", 0.951, 0.2457, 0.7533], ["O", 0.0123, 0.2584, 0.8512], ["Al", 0.1645, 0.655, 0.947], ["O", 0.291, 0.3099, 0.8249], ["O", 0.0951, 0.5297, 0.833], ["Al", 0.5295, 0.8519, 0.757], ["Al", 0.5516, 0.4268, 0.9255], ["Al", 0.9587, 0.6666, 0.6892], ["O", 0.6588, 0.3339, 0.962], ["O", 0.509, 0.5343, 0.6208], ["O", 0.8617, 0.1825, 0.9615], ["N", 0.496, 0.0043, 0.6281], ["N", 0.8961, 0.2946, 0.6943], ["N", 0.3436, 0.6773, 0.6298], ["Al", 0.9102, 0.6148, 0.7886], ["Er", 0.1944, 0.2123, 0.65], ["Al", 0.2509, 0.5084, 0.7561], ["N", 0.9077, 0.9126, 0.7321], ["O", 0.1291, 0.8099, 0.8425], ["O", 0.8573, 0.4294, 0.7829], ["Er", 0.4231, 0.5777, 0.7043], ["Er", 0.5644, 0.5543, 0.7686], ["Al", 0.8392, 0.7256, 0.7412], ["Er", 0.079, 0.2886, 0.7124], ["O", 0.3298, 0.7008, 0.6919], ["O", 0.5322, 0.0389, 0.9589], ["O", 0.801, 0.1545, 0.6243], ["Er", 0.3845, 0.3548, 0.8666], ["N", 0.1788, 0.1382, 0.87], ["O", 0.488, 0.4762, 0.9581], ["O", 0.4729, 0.0979, 0.8022], ["Er", 0.3235, 0.5084, 0.9341], ["Er", 0.2582, 0.8731, 0.8022], ["O", 0.1626, 0.3487, 0.9623], ["O", 0.9596, 0.8204, 0.6752], ["Er", 0.5797, 0.9864, 0.8192], ["O", 0.5123, 0.3452, 0.7798], ["O", 0.9468, 0.5365, 0.8756], ["O", 0.3774, 0.7931, 0.8177], ["O", 0.0599, 0.3153, 0.9137], ["Er", 0.9738, 0.3258, 0.8062], ["O", 0.2495, 0.0929, 0.7534], ["Al", 0.8193, 0.5027, 0.9482], ["Er", 0.1179, 0.9841, 0.7162], ["Er", 0.6642, 0.339, 0.8138], ["Al", 0.1691, 0.9614, 0.9491], ["O", 0.0913, 0.7154, 0.78], ["N", 0.8391, 0.9998, 0.9061], ["O", 0.7563, 0.2121, 0.8256], ["N", 0.9552, 0.6558, 0.7263], ["O", 0.9867, 0.4864, 0.6238], ["O", 0.6468, 0.8411, 0.622], ["Er", 0.7258, 0.7923, 0.8149], ["Er", 0.7061, 0.0109, 0.9382], ["O", 0.1525, 0.3433, 0.6247], ["Er", 0.8164, 0.3197, 0.6539], ["O", 0.3132, 0.6579, 0.9633], ["O", 0.3017, 0.4979, 0.8647], ["O", 0.8572, 0.5757, 0.8247], ["O", 0.3573, 0.1805, 0.6286], ["Al", 0.5116, 0.1722, 0.6387], ["N", 0.9887, 0.4918, 0.9576], ["N", 0.5815, 0.6569, 0.6712], ["O", 0.2507, 0.9045, 0.6992], ["O", 0.2004, 0.4428, 0.7892], ["O", 0.0921, 0.6575, 0.6677], ["O", 0.4157, 0.6635, 0.7517], ["O", 0.2046, 0.6098, 0.9146], ["O", 0.3253, 0.1142, 0.9625], ["Al", 0.1147, 0.1829, 0.8373], ["O", 0.2511, 0.4074, 0.6798], ["O", 0.5315, 0.6113, 0.8106], ["O", 0.7347, 0.2493, 0.8904], ["N", 0.0259, 0.1233, 0.8022], ["O", 0.1169, 0.9348, 0.9143], ["O", 0.649, 0.3352, 0.6239], ["O", 0.6383, 0.9261, 0.7272], ["Al", 0.6586, 0.9951, 0.6372], ["Er", 0.886, 0.4056, 0.7376], ["Er", 0.3116, 0.8382, 0.661], ["Al", 0.5103, 0.6806, 0.6383], ["Al", 0.5005, 0.1749, 0.9474], ["Er", 0.0617, 0.1142, 0.9106], ["O", 0.1778, 0.8145, 0.9615], ["Al", 0.0071, 0.3359, 0.9476], ["Er", 0.6604, 0.5326, 0.649], ["O", 0.4503, 0.4746, 0.9052], ["O", 0.0294, 0.0193, 0.6256], ["Er", 0.4659, 0.1448, 0.7591], ["O", 0.1303, 0.5129, 0.7334], ["O", 0.6945, 0.8385, 0.9593], ["O", 0.1123, 0.1334, 0.69], ["Al", 0.9775, 0.6286, 0.6378], ["Al", 0.9828, 0.8558, 0.6389], ["N", 0.6592, 0.9038, 0.7856], ["Er", 0.2146, 0.7424, 0.7297], ["Er", 0.326, 0.5796, 0.8237], ["O", 0.7017, 0.9281, 0.8453], ["N", 0.8524, 0.6652, 0.9636], ["Er", 0.1049, 0.4628, 0.8785], ["N", 0.7915, 0.6794, 0.7782]]}, "definitions": "The barrier for holes is the channel's valence edge less the insulator's, and that for electrons is the insulator's conduction edge less the channel's. By our own rule, the glass's valence edge passes over one filled level for every 20 anions, which in oxides usually puts it 0.2 to 0.7 eV under the highest, and with nitrogen can put it further. Its conduction edge passes over up to as many empty levels that are spread over fewer than ten atoms.", "run_times": ["r²SCAN and HSE06 on the channel's crystal in our DFT code (4 atoms): 11 s on 16 vCPUs (Intel Xeon).", "melt, quench and vibrations of the glass with PET-MAD, 6 runs (111 atoms): 1,157 to 2,436 s each on 4 vCPUs (AMD EPYC, Intel Xeon).", "r²SCAN relaxation of the glass in our DFT code, 6 runs (111 atoms): 177 to 427 s each on 16 vCPUs (AMD EPYC, Intel Xeon).", "levels of the glass in our DFT code, once with HSE06 and twice with dielectric-dependent PBE0, 6 runs (111 atoms): 336 to 546 s each on 16 vCPUs (Intel Xeon).", "melt and quench of the insulator on the channel with PET-MAD, 10 runs (294 atoms): 498 to 1,694 s each on 16 vCPUs (AMD EPYC, Intel Xeon).", "r²SCAN relaxation of the stack in our DFT code, 10 runs (384 atoms): 398 to 1,455 s each on 16 vCPUs (Intel Xeon)."]}